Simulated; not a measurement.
{"material": "amorphous Mg₀.₇B₀.₃O₁.₁₅ on monolayer WS₂", "family": "amorphous insulators on monolayer channels", "design": {"channel": "WS2", "host": "Mg", "guest": "B", "share": 0.3, "nitrogen": 0}, "what": "one cell of amorphous Mg₀.₇B₀.₃O₁.₁₅", "formula": "Mg42B18O69", "method": "Quenched from the melt with the learned potential PET-MAD, which also gave the vibrations, and relaxed with its cell in r²SCAN (our DFT code). The gap with vibrations is from one snapshot, so its difference from the gap at rest is noisy. A gap is at Γ. It passes over one filled level for every 20 anions, and up to as many empty ones that are spread over fewer than ten atoms. The optical permittivity is from r²SCAN in VASP.", "check_against_measurements": {"summary": "This method failed its check, against 20 barriers for holes by photoemission on MoS₂ and WS₂ of one or more layers. A change of insulator was 1.31 eV off (root mean square), where 0.5 was allowed and predicting no change gives 1.28. The values were 1.0 eV off, and the worst, one each of TiO₂ and ZnO, 2.5 eV. Three changes of channel on silica were 0.95 eV off, against 0.57. Six conduction edges by internal photoemission were from 0.4 eV too low to 1.4 eV too high. These figures are from before hydrogen was tethered to the anions in the melt. The channel's gap, which the barrier for electrons subtracts, is unchecked, as are the density, the permittivity and the bonds.", "properties": {}}, "caveats": ["By our own rule, a cell is partly crystallised if its cations' strongest Bragg peak is over half a perfect crystal's. Glassy ones have 0.15 to 0.4 of it, and some lie between.", "The hybrid's gaps of these glasses can miss those of real films by about 2 eV either way. Silica's is 9.9 eV against a measured 8.9 (Afanas'ev and Stesmans, 2000)."], "quench_ps": 14.1, "partly_crystallised": false, "density_g_cm3": 2.597, "optical_permittivity_zz": 2.537, "gap_ev": {"r2scan": 4.201, "hse06": 5.265, "dielectric_dependent_pbe0": 7.401, "dielectric_dependent_pbe0_with_vibrations": 7.312}, "cations": {"B": {"anions_around": 3.0, "median_bond_angstrom": 1.379}, "Mg": {"anions_around": 4.762, "median_bond_angstrom": 2.035}}, "largest_force_left_ev_angstrom": 0.03, "structure_from_learned_potential": {"lattice_angstrom": [[11.414, 0.0, 0.0], [0.0, 11.414, 0.0], [0.0, 0.0, 11.414]], "sites_fractional": [["O", 0.4483, 0.7483, 0.6223], ["O", 0.6856, 0.7302, 0.2396], ["B", 0.6834, 0.8154, 0.1541], ["O", 0.1846, 0.9801, 0.9342], ["O", 0.1674, 0.6119, 0.6127], ["Mg", 0.5, 0.497, 0.4085], ["O", 0.8908, 0.5669, 0.3074], ["Mg", 0.0148, 0.1734, 0.1602], ["O", 0.5054, 0.8146, 0.4295], ["B", 0.5191, 0.2202, 0.7097], ["O", 0.9645, 0.2959, 0.8464], ["Mg", 0.2907, 0.231, 0.0337], ["O", 0.4183, 0.4883, 0.2465], ["B", 0.7682, 0.723, 0.7094], ["O", 0.0844, 0.7363, 0.9393], ["B", 0.0164, 0.7584, 0.0389], ["O", 0.0675, 0.467, 0.7262], ["Mg", 0.1162, 0.892, 0.3484], ["Mg", 0.6649, 0.745, 0.4279], ["O", 0.5863, 0.0465, 0.9998], ["B", 0.4648, 0.5433, 0.8634], ["B", 0.3013, 0.486, 0.2871], ["B", 0.3727, 0.8282, 0.7937], ["B", 0.716, 0.3809, 0.066], ["O", 0.3261, 0.6623, 0.0623], ["O", 0.9198, 0.8273, 0.0233], ["Mg", 0.8994, 0.7383, 0.8736], ["O", 0.3209, 0.9258, 0.746], ["O", 0.9748, 0.4153, 0.4316], ["Mg", 0.0805, 0.3648, 0.3122], ["B", 0.1623, 0.1914, 0.595], ["O", 0.4221, 0.3307, 0.0674], ["O", 0.6537, 0.5612, 0.4235], ["O", 0.0791, 0.7403, 0.4186], ["O", 0.3953, 0.1049, 0.9643], ["O", 0.2456, 0.8629, 0.2389], ["Mg", 0.7117, 0.2838, 0.7447], ["O", 0.3569, 0.4946, 0.8886], ["Mg", 0.1192, 0.3589, 0.862], ["B", 0.8808, 0.9076, 0.4002], ["Mg", 0.5377, 0.2325, 0.9782], ["Mg", 0.2992, 0.0951, 0.8074], ["O", 0.8522, 0.1311, 0.1149], ["Mg", 0.9076, 0.9234, 0.6464], ["Mg", 0.0037, 0.1163, 0.4557], ["Mg", 0.6457, 0.9037, 0.9086], ["Mg", 0.461, 0.7584, 0.0141], ["O", 0.6416, 0.7806, 0.0419], ["O", 0.8788, 0.0832, 0.697], ["O", 0.017, 0.4189, 0.1617], ["O", 0.3083, 0.8221, 0.4896], ["O", 0.8847, 0.7466, 0.6998], ["O", 0.365, 0.5525, 0.4885], ["Mg", 0.6804, 0.0994, 0.1458], ["B", 0.9246, 0.5221, 0.4175], ["Mg", 0.5656, 0.7121, 0.734], ["O", 0.8896, 0.9929, 0.4815], ["O", 0.2982, 0.7318, 0.8126], ["O", 0.3113, 0.1197, 0.2021], ["O", 0.1497, 0.0176, 0.4506], ["Mg", 0.2077, 0.9429, 0.5947], ["O", 0.2481, 0.2537, 0.8639], ["Mg", 0.0203, 0.7099, 0.5818], ["O", 0.5227, 0.1382, 0.2228], ["Mg", 0.8762, 0.444, 0.8488], ["Mg", 0.7009, 0.6183, 0.9795], ["Mg", 0.7432, 0.5371, 0.5706], ["O", 0.0734, 0.8625, 0.6689], ["Mg", 0.4054, 0.5019, 0.0671], ["Mg", 0.2137, 0.7055, 0.1798], ["O", 0.4976, 0.5558, 0.75], ["B", 0.4169, 0.1072, 0.2635], ["O", 0.532, 0.5789, 0.9582], ["O", 0.7635, 0.3591, 0.9578], ["O", 0.648, 0.2973, 0.1192], ["O", 0.9976, 0.0742, 0.9142], ["O", 0.7194, 0.717, 0.8217], ["O", 0.2327, 0.5835, 0.2901], ["O", 0.6047, 0.2066, 0.6284], ["Mg", 0.7211, 0.5668, 0.2698], ["O", 0.0463, 0.2336, 0.5894], ["Mg", 0.865, 0.1994, 0.9536], ["Mg", 0.9456, 0.7295, 0.3126], ["Mg", 0.8949, 0.9607, 0.1344], ["Mg", 0.492, 0.3157, 0.2276], ["O", 0.402, 0.0687, 0.3798], ["O", 0.4233, 0.9238, 0.0658], ["O", 0.0625, 0.1973, 0.318], ["O", 0.2512, 0.3825, 0.3247], ["B", 0.1643, 0.5049, 0.6676], ["Mg", 0.225, 0.6163, 0.9318], ["O", 0.8022, 0.419, 0.6856], ["B", 0.7928, 0.0575, 0.7769], ["O", 0.734, 0.4925, 0.1178], ["O", 0.9478, 0.9101, 0.2953], ["B", 0.0816, 0.0254, 0.9801], ["O", 0.4859, 0.825, 0.8449], ["O", 0.7457, 0.1465, 0.8418], ["O", 0.9043, 0.5811, 0.5199], ["B", 0.425, 0.7936, 0.5171], ["Mg", 0.3753, 0.8977, 0.3459], ["O", 0.0358, 0.7009, 0.1443], ["B", 0.4678, 0.0215, 0.0127], ["O", 0.7229, 0.9269, 0.1707], ["O", 0.0754, 0.0189, 0.1026], ["Mg", 0.3144, 0.3839, 0.4922], ["O", 0.762, 0.9424, 0.7897], ["Mg", 0.1599, 0.8492, 0.8186], ["Mg", 0.9254, 0.5491, 0.1112], ["Mg", 0.2246, 0.146, 0.362], ["Mg", 0.9607, 0.3888, 0.6074], ["Mg", 0.0187, 0.1537, 0.759], ["Mg", 0.4715, 0.1823, 0.5066], ["O", 0.2667, 0.4385, 0.6672], ["Mg", 0.2292, 0.6587, 0.4473], ["O", 0.2456, 0.2291, 0.5178], ["O", 0.129, 0.2758, 0.0731], ["Mg", 0.3625, 0.3479, 0.7862], ["B", 0.0963, 0.3912, 0.0764], ["O", 0.6953, 0.699, 0.6178], ["O", 0.1318, 0.472, 0.9939], ["O", 0.8252, 0.8053, 0.4239], ["Mg", 0.3557, 0.6027, 0.6534], ["O", 0.4078, 0.1868, 0.6837], ["O", 0.1755, 0.1059, 0.6796], ["O", 0.8728, 0.5861, 0.9485], ["O", 0.473, 0.3268, 0.4174], ["O", 0.5381, 0.2882, 0.8106], ["Mg", 0.2565, 0.9727, 0.105]]}, "structure_after_r2scan": {"lattice_angstrom": [[11.412, 0.15, 0.055], [0.15, 11.492, -0.052], [0.055, -0.052, 11.311]], "sites_fractional": [["O", 0.4565, 0.738, 0.6176], ["O", 0.7672, 0.7198, 0.1993], ["B", 0.7111, 0.809, 0.1385], ["O", 0.1813, 0.9632, 0.9434], ["O", 0.1604, 0.6112, 0.6129], ["Mg", 0.5017, 0.5002, 0.4003], ["O", 0.9062, 0.5651, 0.3092], ["Mg", 0.0126, 0.1785, 0.1648], ["O", 0.5021, 0.8143, 0.4267], ["B", 0.523, 0.2204, 0.7006], ["O", 0.9599, 0.3003, 0.8592], ["Mg", 0.2953, 0.228, 0.0287], ["O", 0.4146, 0.4866, 0.2421], ["B", 0.7685, 0.7266, 0.717], ["O", 0.0848, 0.727, 0.93], ["B", 0.0252, 0.7657, 0.0324], ["O", 0.0709, 0.4653, 0.7324], ["Mg", 0.1081, 0.8904, 0.3462], ["Mg", 0.6591, 0.7454, 0.4582], ["O", 0.5829, 0.0363, 0.9954], ["B", 0.4627, 0.5398, 0.8595], ["B", 0.2979, 0.4828, 0.284], ["B", 0.372, 0.8253, 0.7912], ["B", 0.6922, 0.3815, 0.0537], ["O", 0.3268, 0.6621, 0.0616], ["O", 0.9318, 0.8391, 0.0145], ["Mg", 0.9001, 0.7298, 0.8808], ["O", 0.3196, 0.9223, 0.7434], ["O", 0.9919, 0.4292, 0.4493], ["Mg", 0.0806, 0.3641, 0.3212], ["B", 0.1611, 0.1926, 0.5962], ["O", 0.425, 0.3273, 0.0602], ["O", 0.655, 0.5702, 0.4177], ["O", 0.0684, 0.7421, 0.4152], ["O", 0.3936, 0.0991, 0.9555], ["O", 0.2467, 0.8621, 0.2437], ["Mg", 0.7027, 0.3038, 0.7608], ["O", 0.3547, 0.4939, 0.8881], ["Mg", 0.116, 0.3596, 0.8705], ["B", 0.8703, 0.9159, 0.4077], ["Mg", 0.5405, 0.2195, 0.9665], ["Mg", 0.31, 0.0961, 0.7942], ["O", 0.8529, 0.1312, 0.118], ["Mg", 0.9012, 0.9315, 0.6609], ["Mg", 0.0033, 0.1128, 0.4595], ["Mg", 0.6444, 0.8927, 0.906], ["Mg", 0.4602, 0.7569, 0.0154], ["O", 0.6371, 0.7734, 0.0463], ["O", 0.8766, 0.0932, 0.7126], ["O", 0.008, 0.4031, 0.1676], ["O", 0.3058, 0.8149, 0.4948], ["O", 0.8832, 0.7528, 0.7068], ["O", 0.3618, 0.5518, 0.4816], ["Mg", 0.6801, 0.0945, 0.1373], ["B", 0.9353, 0.5321, 0.424], ["Mg", 0.5638, 0.7002, 0.742], ["O", 0.8872, 0.996, 0.494], ["O", 0.2999, 0.7285, 0.8058], ["O", 0.3147, 0.1177, 0.2022], ["O", 0.1528, 0.0151, 0.447], ["Mg", 0.2049, 0.9419, 0.5948], ["O", 0.2472, 0.2534, 0.8568], ["Mg", 0.0158, 0.7167, 0.5825], ["O", 0.5258, 0.138, 0.2231], ["Mg", 0.87, 0.4482, 0.8553], ["Mg", 0.6987, 0.6059, 0.9933], ["Mg", 0.7458, 0.537, 0.5687], ["O", 0.0692, 0.8677, 0.6704], ["Mg", 0.408, 0.4996, 0.0646], ["Mg", 0.2186, 0.7076, 0.1832], ["O", 0.496, 0.5454, 0.7441], ["B", 0.4202, 0.1067, 0.2635], ["O", 0.5285, 0.5828, 0.9507], ["O", 0.7267, 0.391, 0.9362], ["O", 0.6512, 0.2788, 0.0964], ["O", 0.0038, 0.0761, 0.919], ["O", 0.7197, 0.7229, 0.8302], ["O", 0.2241, 0.5784, 0.2861], ["O", 0.6157, 0.2199, 0.6248], ["Mg", 0.7383, 0.565, 0.2652], ["O", 0.0424, 0.2303, 0.5961], ["Mg", 0.8678, 0.1912, 0.9565], ["Mg", 0.9224, 0.7375, 0.3066], ["Mg", 0.9003, 0.9641, 0.1372], ["Mg", 0.4956, 0.3138, 0.2199], ["O", 0.4063, 0.0703, 0.3812], ["O", 0.4197, 0.9218, 0.0642], ["O", 0.06, 0.1989, 0.3243], ["O", 0.2521, 0.379, 0.321], ["B", 0.1635, 0.5052, 0.6681], ["Mg", 0.2282, 0.6177, 0.9306], ["O", 0.8038, 0.4251, 0.688], ["B", 0.7816, 0.0692, 0.7824], ["O", 0.6913, 0.4813, 0.1249], ["O", 0.9395, 0.918, 0.3028], ["B", 0.083, 0.0208, 0.9873], ["O", 0.4836, 0.821, 0.8439], ["O", 0.7345, 0.1579, 0.853], ["O", 0.8981, 0.5966, 0.5197], ["B", 0.4241, 0.787, 0.516], ["Mg", 0.3672, 0.9028, 0.3554], ["O", 0.0462, 0.7139, 0.1404], ["B", 0.4645, 0.0149, 0.0075], ["O", 0.7314, 0.9237, 0.1573], ["O", 0.076, 0.022, 0.1115], ["Mg", 0.3182, 0.3817, 0.4885], ["O", 0.7477, 0.9554, 0.784], ["Mg", 0.1584, 0.8459, 0.8165], ["Mg", 0.9699, 0.5582, 0.1079], ["Mg", 0.2246, 0.146, 0.3631], ["Mg", 0.9631, 0.3856, 0.6175], ["Mg", 0.0226, 0.1548, 0.7647], ["Mg", 0.4921, 0.1819, 0.4963], ["O", 0.2689, 0.4411, 0.6636], ["Mg", 0.2201, 0.6565, 0.445], ["O", 0.2391, 0.2349, 0.5174], ["O", 0.1337, 0.2712, 0.0716], ["Mg", 0.3593, 0.3504, 0.7841], ["B", 0.0934, 0.3826, 0.0837], ["O", 0.6965, 0.6963, 0.6266], ["O", 0.1226, 0.4735, 0.0084], ["O", 0.804, 0.8211, 0.4243], ["Mg", 0.354, 0.602, 0.6487], ["O", 0.4197, 0.1732, 0.6689], ["O", 0.1792, 0.1047, 0.6773], ["O", 0.8744, 0.584, 0.9635], ["O", 0.4792, 0.3283, 0.4115], ["O", 0.5264, 0.2874, 0.8049], ["Mg", 0.2558, 0.9699, 0.11]]}, "run_times": ["r²SCAN and HSE06 on the channel in our DFT code, 2 runs (3 to 12 atoms): 22 to 28 s each on 16 vCPUs (AMD EPYC, Intel Xeon).", "melt, quench and vibrations of the glass with PET-MAD, 6 runs (129 atoms): 2,353 to 2,825 s each on 4 vCPUs (AMD EPYC).", "r²SCAN relaxation of the glass in our DFT code, 6 runs (129 atoms): 136 to 597 s each on 16 vCPUs (AMD EPYC, Intel Xeon).", "levels of the glass in our DFT code, once with HSE06 and twice with dielectric-dependent PBE0, 6 runs (129 atoms): 251 to 660 s each on 16 vCPUs (Intel Xeon).", "melt and quench of the film with PET-MAD, 16 runs (156 atoms): 1,926 to 3,214 s each on 4 vCPUs (AMD EPYC).", "relaxation of the sheet on the film with PET-MAD and D3, 16 runs (192 atoms): 480 to 947 s each on 4 vCPUs (AMD EPYC, Intel Xeon).", "r²SCAN+rVV10 relaxation of the stack in our DFT code, 16 runs (192 atoms): 54 to 220 s each on 16 vCPUs (AMD EPYC, Intel Xeon)."]}